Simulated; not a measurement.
{"formula": "AgInHfS3", "space_group": "Cmcm", "property": "relaxed structure and formation energy", "method": {"name": "r²SCAN", "program": "dft", "known_error": "On compounds other than oxides and halides in our tests, it missed measured formation enthalpies by 0.06 eV per atom and volumes by 1.6% on average. Its competing phases and elements may have used any of our builds. Put on one zero, their energies agreed within 0.13 meV per atom in nine of ten, but about one magnetic run in fifty ended in another state."}, "notes": ["A learned potential took the relaxation's first steps, and DFT finished it. No distortion of lower symmetry was looked for, except any that an order of spins or orbitals brings, so the crystal may be unstable against one.", "The values with spin–orbit coupling rest on a further run, with no atom moved. All the others leave it out.", "The hull is built from a list of measured and predicted phases of these elements, in the same method. Most of those were relaxed by a learned potential and then loosely by DFT, which in a few left the potential's cell as it was.", "In our tests the cohesive energies of 22 transition metals missed by 0.4 eV per atom on average, and a compound carries its elements' errors in proportion.", "A label such as S1 counts that element's sites, in the structure's order.", "Our list of phases has no other structure of this formula, so none was compared.", "r²SCAN puts Cu's and Ag's filled d levels too high, so such a compound's gap is typically 0.6 to 1.1 eV too narrow, and can close."], "structure": {"cell": {"a": 3.645, "b": 15.316, "c": 10.019}, "sites": [["Ag", "4c", 0, 0.3082, 0.25], ["In", "4c", 0, 0.6674, 0.25], ["Hf", "4a", 0, 0, 0], ["S", "4c", 0, 0.0406, 0.25], ["S", "8f", 0, 0.3871, 0.032]], "relaxed_in": "r²SCAN", "before_relaxation": {"source": "a calculated one from the Open Quantum Materials Database", "space_group": "Cmcm", "cell": {"a": 3.655, "b": 15.4, "c": 10.054}, "sites": [["Ag", "4c", 0, 0.3116, 0.25], ["In", "4c", 0, 0.6682, 0.25], ["Hf", "4a", 0, 0, 0], ["S", "4c", 0, 0.0403, 0.25], ["S", "8f", 0, 0.3872, 0.0306]]}}, "values": {"formation_energy_eV_per_atom": -1.067, "energy_above_hull_meV_per_atom": 71, "cohesive_energy_eV_per_atom": 4.48, "band_gap_eV": 1.01, "gap_is_direct": false, "least_direct_gap_eV": 1.04, "density_g_per_cm3": 5.91, "volume_Å3_per_atom": 23.3, "magnetic_order": "none", "formation_energy_with_spin_orbit_eV_per_atom": -1.064, "band_gap_with_spin_orbit_eV": 1.0, "least_direct_gap_with_spin_orbit_eV": 1.03, "dimensions_of_bonding": 3, "is_polar": false, "nearest_neighbours_Å": {"Ag–S": 2.5, "Hf–S": 2.53, "In–S": 2.66}, "neighbours": {"Ag": "2 S at 2.50 Å (122° apart) and 2 In at 2.82 Å", "In": "4 S (2 at 2.66 and 2 at 2.95 Å) and 2 Ag at 2.82 Å [InS₄, all to one side, with angles of 78, 86 and 147°]", "Hf": "6 S (4 at 2.53 and 2 at 2.58 Å) and 2 Hf at 3.64 Å [HfS₆ octahedron]", "S1": "2 Hf at 2.58 Å and 2 In at 2.66 Å", "S2": "1 Ag at 2.50 Å, 2 Hf at 2.53 Å and 1 In at 2.95 Å"}, "shortest_distances_of_other_pairs_Å": {"Ag–Ag": 3.64, "In–In": 3.64}, "lowest_mixture_of_other_formulas": [{"formula": "HfS2", "space_group": "P-3m1", "share_of_atoms": 0.5, "formation_energy_eV_per_atom": -1.804, "structure_is_from": "the Materials Project"}, {"formula": "InS", "space_group": "P6_3/mmc", "share_of_atoms": 0.333, "formation_energy_eV_per_atom": -0.707, "structure_is_by_analogy": true}, {"formula": "Ag", "share_of_atoms": 0.167}], "energy_above_that_mixture_meV_per_atom": 71}, "notes_on_the_results": {"notes": ["Through its 4 S, In shares edges with 4 Hf, and corners with 2 In (In–S–In 86°). Through its 6 S, Hf shares edges with 4 In and 2 Hf, and corners with 2 Hf (Hf–S–Hf 152°). That count leaves out Ag.", "The formation energy is relative to fcc Ag, tetragonal In, hcp Hf and orthorhombic S₈.", "The InS in the mixture lies 5 meV per atom below a measured form, which is in space group Pnnm (COD 1540925).", "No moments survive from a start with parallel spins.", "The band gap is indirect, from the zone-boundary point k = (0.5, 0.5, 0) to a point near k = (0.5, 0.5, 0.38). At their nearest, the two edges' k-points lie 0.24 Å⁻¹ apart. The least direct gap lies at the zone-boundary point k = (0.5, 0.5, 0). Here k is in the reciprocal axes of the conventional cell."]}, "run_times": {"relaxation_and_ground_state": ["The learned potential PET-MAD, first guess at the structure, which DFT may not use (12 atoms): 11 s on 4 vCPUs (AMD EPYC).", "r²SCAN single point, 3 runs (12 atoms): from 10 s (24 k-points) to 20 s (144 k-points) on 4 vCPUs (AMD EPYC), summing to 49 s.", "r²SCAN relaxation (12 atoms, 40 k-points, 5 steps): 25 s on 4 vCPUs (AMD EPYC).", "r²SCAN single point with band energies (12 atoms, 40 k-points, bands at 67 k-points): 8 s on 16 vCPUs (AMD EPYC).", "r²SCAN single point with band energies, 3 runs (12 atoms, 40 k-points): from 11 s (bands at 11 k-points) to 21 s (bands at 42 k-points) on 4 vCPUs (AMD EPYC), summing to 53 s.", "r²SCAN+SOC single point with band energies (12 atoms, 24 k-points, bands at 12 k-points): 12 s on 16 vCPUs (AMD EPYC).", "Together these used 15 vCPU-minutes."]}}